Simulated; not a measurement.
{"formula": "La2Zr2O7", "space_group": "C2/m", "property": "point defect", "of": {"defect": "F on O's site", "site": ["O", "2c", 0, 0, 0.5]}, "method": {"name": "r²SCAN supercell at one k-point, searched from several starting structures in PBEsol, relaxed in VASP, given its energies by single points in our DFT code, corrected for its size, and set against HSE06's band edges", "program": "VASP 6.6.1 for the supercells' structures, with our DFT code for their energies, our DFT code for the band edges and the permittivity, and pydefect 0.10.1 for the correction", "known_error": "Twenty donors' levels were 0.15 eV from measured ones on average, but the seven deeper than 0.1 eV were 0.4 off and the worst 1.4; formation energies were 0.5 eV off for Schottky and Frenkel pairs, nearly all in halides, and a like calculation of neutral oxygen vacancies was 0.8 eV off. All those tests but the oxygen vacancies' had VASP's energies for the supercells, and not our DFT code's. The cells weren't relaxed again in our DFT code, which would usually change the energies only slightly. A capture's relaxation and emission peak are more sensitive to that."}, "notes": ["A charge more negative than −1 would be unusual for this defect, and isn't counted. Its last electrons may be trapped on the host's atoms beside it. Whether a charge more negative than −1 is stable isn't known, since that turns on an energy that this method can't give.", "The remaining notes are on the crystal's structure and ground state.", "The gap in r²SCAN is typically 20 to 30% too narrow, by our tests."], "caution": "Some of these results are doubtful; see the notes after them.", "structure": {"cell": {"a": 7.189, "b": 10.04, "c": 5.651, "beta": 100.51}, "sites": [["La", "4g", 0, 0.3072, 0], ["Zr", "4i", 0.2531, 0, 0.4023], ["O", "2c", 0, 0, 0.5], ["O", "4i", 0.4412, 0, 0.7195], ["O", "8j", 0.2327, 0.1642, 0.2057]], "relaxed_in": "r²SCAN", "starting_structure": "a calculated one from the Alexandria database"}, "values": {"host_band_gap_eV": 5.64, "stable_charges": [1, 0, -1], "further_charges_may_be_stable": true, "transition_levels": [{"charges": "+1/0", "above_valence_band_eV": 4.93, "below_conduction_band_eV": 0.71, "kind": "electron localised at the defect"}, {"charges": "0/-1", "above_valence_band_eV": 5.12, "below_conduction_band_eV": 0.52}], "formation_energy_with_fermi_level_at_valence_band_top_eV": {"+1": -3.69, "0": 1.25, "-1": 6.37}, "formation_energy_with_fermi_level_in_mid_gap_eV": -0.87, "growth_for_these_energies": {"favours_the_defect": "most", "chemical_potentials_from_elements_at_0_K_eV": {"F": -5.82, "O": -5.42}, "in_equilibrium_with": ["the phases into which the crystal would decompose, in its place", "solid ZrO₂ from the Materials Project", "solid La₄Zr₃O₁₂ (structure by analogy)", "solid ZrO (structure by analogy)", "solid LaOF from the Materials Project"]}, "unpaired_electrons": {"+1": 0, "0": 1, "-1": 0}, "capture_of_a_carrier": {"charge_before": 0, "captures": "hole", "zero_phonon_line_eV": 4.93, "relaxation_energy_eV": 1.21, "mean_phonon_energy_meV": 65, "huang_rhys_factor": 18.7, "classical_barrier_to_nonradiative_capture_eV": 2.86, "emission_peak_if_radiative_eV": 3.72, "emission_width_at_300_K_eV": 0.72}}, "ground_state": {"method": "r²SCAN", "program": "our DFT code", "energy_above_hull_meV_per_atom": 156, "magnetic_order": "none"}, "notes_on_the_results": {"notes": ["Charges from +1 to −3 were calculated, in a supercell of 55 atoms whose images lie 9.9 Å apart. There, at one mean-value k-point, away from Γ, VASP relaxed 19 defect structures with PBEsol, and then, with r²SCAN, the best at each charge that the defect held. A relaxation stops, often at its first step in the second functional, once it is predicted to gain under 4 meV more in the first or 8 meV in the second, and that gain is counted. One that runs out of steps may have up to 50 meV left. The size correction (after Kumagai and Oba) uses a static permittivity of 10.1 to 15.3 by axis. Of three sites it is on the one that is lowest at a charge of +1, by 0.24 and 0.37 eV in PBEsol. Its other charges were started only there, and on another site its levels may differ.", "Aligned by the mean electrostatic potential, HSE06's valence-band top lies 0.69 eV below r²SCAN's, and its conduction-band bottom 0.34 eV above r²SCAN's, whose gap is 4.61 eV with the supercell's settings. Unless it is said below, a deep level stays put while those edges move, so its depth changes by that edge's shift.", "The formation energies and levels are from single points in our DFT code with r²SCAN, at the same k-point, on the structures that VASP relaxed: the perfect cell's and the defect's at charges of +1, 0, −1, −2 and −3, and also as the trapped electron distorts it. The elements' energies are our DFT code's too, as the chemical potentials are. The structures, the spins, the orbitals that decide which states count and the relaxation that follows a capture are VASP's. So are r²SCAN's own gap and band edges above, and the energy by which the perfect crystal traps a carrier, which therefore compares only roughly with the energies here.", "At the level (+1/0) the electron is localised on a single Zr (one with 1 F and 4 O neighbours). Its energy is taken from the orbital that it fills, in the distorted cell with that orbital empty, since r²SCAN would spread it out, and moves with the conduction-band bottom from r²SCAN to HSE06.", "At a charge of +1, it has 2 Zr at 2.18 Å, where O had 2 Zr at 2.00 Å. At a charge of −1, it has 2 Zr at 2.20 to 2.24 Å and 1 O at 2.68 Å, where O had 2 Zr at 2.00 Å, and lies 1.4 Å off the site. At a charge of −2, with one unpaired electron and 53% of the atoms' spin on two Zr, it has 2 Zr at 2.25 to 2.30 Å, 1 O at 2.63 Å and 1 La at 2.75 Å, where O had 2 Zr at 2.00 Å, and lies 1.6 Å off the site. At a charge of 0 the defect has the localised electron. 73% of its orbital is on one Zr. The Zr's 4 bonds to O, of 1.96 to 2.17 Å, lengthen by between 0.05 and 0.13 Å, and its bond to F, of 2.18 Å, lengthens by 0.08 Å.", "At a charge of −3 it or the atoms near it can rearrange, but the best such structure that was found misses being stable by 0.32 eV where it comes nearest: it has 2 Zr at 2.29 Å, 2 O at 2.64 to 2.76 Å and 1 La at 2.76 Å, where O had 2 Zr at 2.00 Å, and lies 1.6 Å off the site.", "These energies put the crystal 99 meV per atom above its competing phases of other formulas, so it is taken as level with them, which narrows the chemical potentials' range or fixes them.", "At a charge of 0 the defect can capture a hole from the valence-band top, which frees 4.93 eV. The atoms then move, by 2.3 amu^½ Å in mass-weighted distance, and give 1.21 eV to phonons, so the emission peaks at 3.72 eV. Of that relaxation, 0.39 eV is the correction for the cell's size, mostly for the ions' polarisation beyond it. The motion and its forces are only those within the cell. By the forces that set off that motion, the phonons' mean energy is 65 meV, and so the Huang–Rhys factor is 19. That makes the band 0.66 eV wide at half its height in the cold, and 0.72 eV at 300 K. The two states' parabolas cross 2.9 eV up, which is the classical barrier to capture without light. Any error in HSE06's gap passes into these energies. Stiff modes rule the phonons' mean energy, so the Huang–Rhys factor is a lower bound. The hole is taken from its band's edge, though by this method it first traps itself in this crystal, by 0.74 eV, which would lower the zero-phonon line by as much. In our tests in GaN, this method's emission peaks were 0.15 to 0.9 eV too low.", "Much of the conduction-band bottom lies on La, whose 4f levels r²SCAN misplaces, so the defect's levels are less sure than usual.", "These numbers aren't settled, and are only for information. With the Fermi level at the valence-band top, the formation energy came out at 11.87 eV at a charge of −2 and 17.82 eV at −3. Counted from the valence-band top, the runs put the level (−1/−2) at 5.50 eV.", "F₂ and O₂ are taken as no richer than at 1000 K and 1 bar, and all else is at 0 K. With the Fermi level less than 3.69 eV above the valence-band top its energy is below zero, so it would form until it had pushed the Fermi level back. No growth is in equilibrium with so unstable a crystal. Its own atoms' chemical potentials are on average 0.10 eV higher than those that are used, and one element's may be many times that, which would shift the formation energies, but not the levels.", "The charge 0 is stable by only 0.10 eV, which is within this method's error, so it may not be stable at all. Only the nearest neighbours are listed, so longer bonds may be left out. HSE06 often makes so wide a gap too narrow, by a few tenths of an eV or, in the widest, by over 2 eV, so levels may lie further from one edge or both than is given, and one just inside the true gap may be missed. The edges' error also passes into the formation energies of charged states, and of those with a shallow or localised carrier.", "The remaining notes are on the crystal's structure and ground state.", "The crystal lies 156 meV per atom above another structure of this formula, a measured one (COD 2002248) in space group Fd-3m."]}, "run_times": {"this_property": ["Our DFT code, r²SCAN single point (11 atoms, 48 k-points): 8 s on 4 vCPUs (AMD EPYC).", "Our DFT code, HSE06 single point with band energies (11 atoms, 30 k-points, bands at 3 k-points): 62 s on 16 vCPUs (AMD EPYC).", "Our DFT code, r²SCAN single point with band energies (11 atoms, 80 k-points, bands at 4 k-points): 9 s on 4 vCPUs (AMD EPYC).", "Our DFT code, r²SCAN DFPT Γ-point phonons, permittivity and Born charges with their ground state (11 atoms, 48 k-points, further k-points of its own for the field's response): 24 s on 16 vCPUs (AMD EPYC).", "pydefect, finite-size charge corrections, 24 runs: 2 to 3 s each on 4 vCPUs (AMD EPYC), summing to 57 s.", "Our DFT code, r²SCAN single point, 7 runs (55 atoms, 1 k-point): from 20 s (charged cell) to 66 s (spin-polarised, charged cell) on 4 vCPUs (Intel Xeon), summing to 4.0 min.", "Our DFT code, r²SCAN single point with band energies (11 atoms, 80 k-points, bands at 15 k-points): 19 s on 4 vCPUs (Intel Xeon).", "Its runs, timed or not, include those on the perfect crystal, and any on an element, but not those behind its hull of competing phases."]}}